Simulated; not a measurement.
{"material": "amorphous SiO₂/largely crystalline HfO₂ with an oxide layer of 50% Dy and 50% Zr, at 3.6×10¹⁴ cations/cm²", "family": "thinner and thicker dipole layers between amorphous silica and largely crystalline hafnia", "design": {"dopant": "Dy", "codopant": "Zr", "share": 50, "cations": 4}, "added_cations_1e14_per_cm2": {"Dy": 1.81, "Zr": 1.81}, "method": "Learned potentials made this structure. NEP89 quenched the two films, and PET-MAD relaxed them, and then, with every mass set to 25 u, melted the middle of the stack at 5000 K, held it at 3200 K for 4.5 ps, cooled it to 1400 K in 9 ps and then to 100 K, and relaxed it. r²SCAN in our DFT code at 500 eV (PAW, Γ point, dipole correction) then relaxed it for up to 12 steps, towards 0.12 eV/Å. Atoms tagged 0 stayed where the potentials put them, and those tagged 2 moved as one body. The undoped stacks' and crystalline oxides' values were calculated beforehand in our DFT code, with the same PAW files. A threshold shift is the vacuum step of a blank, which is the same stack with a layer of HfO₂, less this stack's. The learned potential is poor for open 4f shells, so it melted Y in place of Dy, and only the DFT relaxation tells the two apart. There Dy is trivalent, with its 4f electrons held in the core, so their levels are left out of the gap. The blank's layer has as many cations as this one. What HSE06 adds to the blank is taken from a blank with eight. No cell was tested for whether bonds still join the silica to the hafnia.", "check_against_measurements": "At this dose the method failed its check. With La, Al and Y, mean shifts from the blank were 0.165 V off, where predicting no shift gives 0.166, though the three came out in the measured order. From the stack with no layer, which wasn't the check's zero, they were 0.05 V off. The measured values were interpolated or scaled from other doses, and the other elements and quantities are unchecked at this one. Measured with Dy alone, in other stacks: about −0.25 V from a 1 nm cap, of which an unknown share reached the interface (Van Elshocht et al., Journal of Vacuum Science and Technology B 27, 209, 2009). No measured shift was compared for Zr.", "limits": "There is no silicon channel, gate metal or fixed charge, and the layer was put at the interface by hand. The potentials have no explicit long-range electrostatics. PET-MAD's energies favour large dipoles more than r²SCAN's do, so it probably exaggerates differences between layers. The slab's free faces can set its gap. The melt's height is fixed by an assumed volume for each oxide, which the added thickness mostly repeats.", "note": "This is one small glass. Its step scatters from glass to glass by 0.6 to 1.2 V, depending on the layer, so only the mean of many is a prediction. A state's shares are as our DFT code divides it among the atoms, and another division would give other shares.", "caution": "Some of these results are doubtful; see the notes after them.", "zero_of_the_shifts": "The blank only adds HfO₂ to HfO₂, which should shift nothing, yet its vacuum step lies 0.21 ± 0.05 V from that of the stack with no layer, for an unknown cause. So the zero of these shifts is unsure by about that much, and those from the blank were mostly more negative than the measured ones. This layer's mean shift is negative from the blank and positive from the stack with no layer, so the calculation doesn't show which way it moves a threshold.", "threshold_shift_of_all_cells_V": {"mean": -0.064, "standard_error": 0.065, "cells": 128, "mean_from_the_stack_with_no_layer": 0.15}, "r2SCAN": {"vacuum_step_hafnia_less_silica_eV": -1.963, "slab_gap_eV": 4.212, "highest_filled_state_shares": {"O": 0.94, "Si": 0.01, "Hf": 0.04, "Dy": 0.0, "Zr": 0.0}, "lowest_empty_state_shares": {"O": 0.37, "Si": 0.0, "Hf": 0.4, "Dy": 0.0, "Zr": 0.23}, "threshold_shift_V": 0.171, "largest_force_left_eV_per_angstrom": 0.111, "dopants": {"Dy": {"effective_coordination_number": 5.3, "oxygen_bond_angstrom": 2.266, "share_of_its_oxygens_on_Si": 0.64, "share_of_its_oxygens_on_Hf": 0.55}, "Zr": {"effective_coordination_number": 5.31, "oxygen_bond_angstrom": 2.088, "share_of_its_oxygens_on_Si": 0.4, "share_of_its_oxygens_on_Hf": 0.7}}, "Si_O_Si_bridges": 41, "oxygens_on_one_Si": 14, "O_O_bonds": 0}, "structure_from_the_learned_potentials": {"cell_angstrom": [10.5, 10.5, 28.0], "elements": "O Si O O O O O O O O O O O Si Si Si O O Si Si O O O O Si Si O Si Si O Si O Si O O O O Si O Si Si O O O Si O O O O O Si O O O O O O O Si O Si O Si O O Si Si Si Si O O O O Hf O O O Hf O O O Hf O O Hf O O Hf Hf O O Hf O O O O Hf O O O O Hf Hf O Hf O Hf Hf O Hf O O O Hf O O Hf O O Hf O O O Hf Hf O Hf O O O O Hf Hf O O Hf O O O O O Hf O O O Dy Dy O O O Zr O O O Zr", "tags": "10011000111011110011001000001110011011000111110101101001111000011100110012112122211122112221111112212122222121121222112122112111221221122111222111111111111", "positions_angstrom": [[6.68, 1.164, 12.317], [8.002, 7.991, 6.122], [7.133, 3.147, 7.493], [7.815, 6.595, 9.593], [2.294, 5.721, 11.03], [8.863, 3.274, 5.585], [6.727, 7.056, 5.735], [1.797, 2.548, 8.572], [0.583, 7.037, 12.749], [5.892, 7.708, 17.241], [4.928, 5.86, 10.118], [3.029, 1.208, 6.658], [0.621, 9.112, 14.507], [6.341, 4.906, 13.293], [10.154, 3.032, 12.041], [3.468, 0.415, 15.972], [7.755, 9.486, 5.46], [6.931, 1.698, 5.236], [7.072, 2.576, 11.505], [1.201, 8.526, 13.06], [6.109, 5.636, 7.868], [7.339, 0.576, 7.596], [0.248, 2.735, 10.576], [2.779, 5.827, 8.473], [5.842, 5.8, 6.281], [6.678, 1.872, 8.363], [9.803, 2.257, 8.04], [6.895, 0.259, 6.037], [4.468, 8.983, 9.606], [2.777, 8.523, 13.001], [1.373, 5.644, 12.367], [10.271, 7.116, 8.253], [10.006, 3.238, 6.722], [0.571, 9.569, 11.953], [5.897, 8.809, 14.251], [5.298, 10.439, 6.04], [6.18, 3.818, 12.071], [6.909, 7.872, 13.389], [10.113, 4.796, 7.168], [2.876, 5.554, 6.874], [8.895, 7.682, 8.911], [6.949, 2.218, 9.924], [8.552, 3.06, 11.885], [4.663, 9.953, 10.849], [7.816, 10.486, 12.511], [8.916, 0.329, 11.376], [8.03, 8.326, 7.706], [7.327, 8.948, 12.215], [1.516, 6.285, 6.289], [6.325, 6.488, 12.772], [10.12, 9.965, 10.702], [4.183, 9.732, 8.205], [8.326, 5.104, 16.892], [0.881, 2.665, 6.073], [4.234, 6.1, 6.15], [9.433, 8.685, 10.035], [9.45, 7.319, 16.816], [3.269, 7.918, 9.946], [3.333, 6.301, 9.919], [3.01, 3.944, 6.68], [10.464, 6.344, 6.829], [6.355, 4.455, 5.465], [4.367, 0.51, 7.243], [0.194, 4.536, 12.344], [0.373, 0.367, 9.582], [6.187, 6.521, 9.242], [2.219, 2.569, 6.992], [7.271, 3.165, 5.88], [0.419, 1.956, 9.201], [5.779, 8.082, 9.222], [9.401, 7.14, 5.823], [5.075, 1.674, 8.146], [7.552, 7.307, 19.131], [9.21, 10.132, 22.336], [2.063, 7.308, 17.246], [3.996, 7.238, 19.01], [5.71, 8.668, 20.943], [7.324, 3.467, 17.682], [2.21, 0.891, 20.756], [2.211, 3.416, 20.945], [7.46, 0.925, 22.712], [9.124, 6.108, 18.616], [2.589, 4.394, 16.649], [0.049, 4.623, 15.395], [7.459, 7.549, 21.233], [3.958, 6.176, 22.704], [3.708, 4.733, 19.044], [4.09, 3.39, 17.677], [2.21, 10.133, 22.338], [3.961, 8.984, 22.764], [9.208, 0.885, 20.753], [5.671, 0.619, 18.621], [3.417, 0.642, 14.425], [0.731, 1.67, 15.838], [0.373, 4.821, 18.352], [5.599, 4.718, 17.229], [9.004, 5.807, 15.201], [3.96, 0.926, 22.708], [2.21, 8.666, 20.945], [9.505, 10.144, 16.56], [5.711, 6.142, 20.751], [2.079, 5.889, 18.678], [3.96, 2.301, 21.237], [9.21, 3.411, 20.948], [5.71, 4.885, 22.333], [7.457, 3.735, 22.763], [3.958, 7.552, 21.234], [9.232, 0.801, 18.395], [7.459, 8.983, 22.76], [3.507, 5.481, 15.09], [3.925, 2.02, 19.189], [0.461, 3.732, 22.763], [0.035, 1.921, 13.15], [5.711, 10.134, 22.336], [9.212, 8.662, 20.945], [0.457, 6.174, 22.713], [2.238, 0.639, 18.665], [8.093, 7.568, 14.48], [9.213, 6.135, 20.752], [3.955, 8.352, 17.245], [2.204, 6.14, 20.754], [3.961, 3.735, 22.762], [0.638, 2.038, 18.826], [0.469, 3.351, 16.814], [0.46, 7.546, 21.238], [7.508, 1.996, 19.15], [5.847, 6.202, 18.657], [5.756, 2.174, 17.294], [0.461, 8.982, 22.764], [7.459, 6.176, 22.704], [3.963, 9.958, 18.832], [2.21, 4.884, 22.336], [7.459, 2.298, 21.238], [0.345, 7.318, 19.088], [7.392, 10.214, 18.092], [0.46, 2.297, 21.237], [5.71, 3.418, 20.942], [9.073, 2.479, 17.176], [7.737, 4.759, 14.115], [8.354, 0.069, 14.054], [5.713, 0.892, 20.756], [9.21, 4.883, 22.336], [0.458, 0.923, 22.708], [0.473, 9.998, 18.68], [7.448, 4.773, 19.148], [4.384, 9.853, 12.948], [7.3, 9.101, 16.121], [3.064, 1.683, 16.938], [2.348, 5.322, 13.596], [5.1, 4.682, 14.304], [0.459, 8.616, 17.199], [3.899, 7.28, 15.533], [2.372, 9.845, 16.721], [4.904, 10.211, 16.493], [10.323, 0.509, 14.57]]}, "structure_after_r2SCAN": {"cell_angstrom": [10.5, 10.5, 28.0], "elements": "O Si O O O O O O O O O O O Si Si Si O O Si Si O O O O Si Si O Si Si O Si O Si O O O O Si O Si Si O O O Si O O O O O Si O O O O O O O Si O Si O Si O O Si Si Si Si O O O O Hf O O O Hf O O O Hf O O Hf O O Hf Hf O O Hf O O O O Hf O O O O Hf Hf O Hf O Hf Hf O Hf O O O Hf O O Hf O O Hf O O O Hf Hf O Hf O O O O Hf Hf O O Hf O O O O O Hf O O O Dy Dy O O O Zr O O O Zr", "tags": "10011000111011110011001000001110011011000111110101101001111000011100110012112122211122112221111112212122222121121222112122112111221221122111222111111111111", "positions_angstrom": [[6.826, 1.2, 12.329], [8.002, 7.991, 6.122], [7.133, 3.147, 7.493], [7.823, 6.594, 9.599], [2.246, 5.818, 10.974], [8.863, 3.274, 5.585], [6.727, 7.056, 5.735], [1.797, 2.548, 8.572], [0.655, 6.995, 12.95], [6.223, 7.865, 16.98], [4.928, 5.885, 10.122], [3.029, 1.208, 6.658], [0.872, 9.184, 14.486], [6.566, 4.982, 13.203], [10.218, 3.086, 11.982], [3.765, 0.592, 15.727], [7.755, 9.486, 5.46], [6.931, 1.698, 5.236], [7.149, 2.596, 11.479], [1.321, 8.512, 13.038], [6.109, 5.636, 7.868], [7.339, 0.576, 7.596], [0.31, 2.767, 10.537], [2.779, 5.827, 8.473], [5.842, 5.8, 6.281], [6.678, 1.872, 8.363], [9.803, 2.257, 8.04], [6.895, 0.259, 6.037], [4.51, 8.998, 9.591], [2.886, 8.428, 12.874], [1.456, 5.65, 12.362], [10.271, 7.116, 8.253], [10.006, 3.238, 6.722], [0.634, 9.479, 11.91], [6.215, 8.84, 14.156], [5.298, 10.439, 6.04], [6.285, 3.856, 12.041], [7.171, 7.92, 13.228], [10.113, 4.796, 7.168], [2.876, 5.554, 6.874], [8.895, 7.682, 8.911], [6.973, 2.204, 9.919], [8.627, 3.107, 11.814], [4.75, 9.969, 10.822], [7.98, 10.541, 12.47], [9.084, 0.407, 11.348], [8.03, 8.326, 7.706], [7.505, 9.022, 12.063], [1.516, 6.285, 6.289], [6.55, 6.544, 12.626], [10.203, 9.951, 10.662], [4.183, 9.732, 8.205], [8.731, 5.263, 16.611], [0.881, 2.665, 6.073], [4.234, 6.1, 6.15], [9.443, 8.706, 10.013], [9.784, 7.499, 16.52], [3.297, 7.954, 9.918], [3.343, 6.341, 9.894], [3.01, 3.944, 6.68], [10.464, 6.344, 6.829], [6.355, 4.455, 5.465], [4.367, 0.51, 7.243], [0.237, 4.592, 12.323], [0.462, 0.357, 9.556], [6.195, 6.525, 9.236], [2.219, 2.569, 6.992], [7.271, 3.165, 5.88], [0.434, 1.948, 9.182], [5.806, 8.087, 9.205], [9.401, 7.14, 5.823], [5.075, 1.674, 8.146], [7.919, 7.489, 18.84], [9.577, 10.326, 22.052], [2.421, 7.445, 16.957], [4.333, 7.434, 18.734], [6.077, 8.863, 20.659], [7.699, 3.651, 17.398], [2.577, 1.086, 20.472], [2.578, 3.611, 20.66], [7.828, 1.12, 22.428], [9.488, 6.28, 18.325], [2.916, 4.61, 16.496], [0.421, 4.717, 15.187], [7.826, 7.744, 20.949], [4.326, 6.371, 22.42], [4.142, 4.936, 18.788], [4.482, 3.578, 17.411], [2.578, 10.328, 22.054], [4.328, 9.178, 22.48], [9.575, 1.08, 20.469], [6.012, 0.803, 18.334], [3.628, 0.701, 14.168], [1.08, 1.757, 15.686], [0.725, 4.992, 18.129], [5.992, 4.901, 16.976], [9.394, 5.912, 14.88], [4.328, 1.12, 22.424], [2.578, 8.861, 20.661], [9.811, 10.298, 16.386], [6.078, 6.337, 20.467], [2.461, 6.039, 18.402], [4.327, 2.496, 20.953], [9.577, 3.606, 20.664], [6.077, 5.08, 22.049], [7.824, 3.93, 22.479], [4.326, 7.747, 20.95], [9.552, 0.96, 18.172], [7.826, 9.178, 22.475], [3.731, 5.692, 14.899], [4.304, 2.219, 18.908], [0.828, 3.927, 22.479], [0.144, 2.006, 13.092], [6.078, 10.329, 22.052], [9.579, 8.857, 20.661], [0.824, 6.368, 22.429], [2.58, 0.815, 18.398], [8.43, 7.631, 14.218], [9.581, 6.33, 20.468], [4.314, 8.533, 16.972], [2.572, 6.335, 20.47], [4.328, 3.93, 22.478], [1.004, 2.24, 18.598], [0.827, 3.477, 16.627], [0.827, 7.741, 20.954], [7.863, 2.185, 18.876], [6.2, 6.369, 18.388], [6.129, 2.355, 17.009], [0.828, 9.177, 22.48], [7.827, 6.371, 22.42], [4.31, 10.154, 18.581], [2.577, 5.079, 22.052], [7.826, 2.493, 20.954], [0.708, 7.506, 18.797], [7.728, 10.376, 17.868], [0.828, 2.492, 20.953], [6.077, 3.612, 20.658], [9.431, 2.616, 16.918], [7.996, 4.839, 13.967], [8.562, 0.074, 13.999], [6.08, 1.086, 20.472], [9.577, 5.078, 22.052], [0.825, 1.118, 22.424], [0.83, 10.188, 18.429], [7.829, 4.952, 18.868], [4.556, 9.719, 12.901], [7.744, 9.164, 15.913], [3.416, 1.891, 16.661], [2.566, 5.286, 13.448], [5.339, 4.83, 14.247], [0.821, 8.759, 16.955], [4.203, 7.503, 15.233], [2.702, 10.022, 16.508], [5.205, 10.404, 16.227], [10.564, 0.608, 14.501]]}, "notes_on_the_results": {"known_limit": "Where our DFT code holds a lanthanide's 4f shell in the core, it uses pslibrary's PAW files with an added f projector. That projector was set by agreement with VASP, so a repeat in VASP isn't wholly independent. "}, "run_times": ["melt and quench of 2 cells with the learned potential PET-MAD, 64 runs (155 atoms): 1,913 to 5,503 s each on 4 vCPUs (AMD EPYC, Intel Xeon).", "r²SCAN relaxation in our DFT code, 128 runs (155 atoms): 96 to 713 s each on 16 vCPUs (AMD EPYC, Intel Xeon).", "HSE06 single point in our DFT code, 4 runs (155 atoms): 552 to 812 s each on 16 vCPUs (AMD EPYC)."]}